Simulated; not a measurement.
{"formula": "LaRhPtP2", "space_group": "P4/nmm", "property": "band gap", "method": {"name": "HSE06, without phonons or spin–orbit coupling", "program": "dft", "known_error": "In our tests HSE06 closed several narrow gaps, of up to 0.3 eV, and an optical one of 0.75 eV. A zero can also be false where the real crystal has a lower symmetry."}, "notes": ["The run keeps the crystal's symmetry, so it could miss a gap that needs orbitals or charges to order.", "An atomic sphere holds only a third to three quarters of a 4d or 5d ion's spin.", "The remaining notes are on the crystal's structure and ground state.", "The magnetic orders were compared without spin–orbit coupling, which is strong on Rh, and can change which is lowest.", "r²SCAN can give a metal moments that are too large, or that the real one lacks, and can choose the wrong order."], "caution": "The crystal's structure or ground state is in some doubt; see the notes after the results.", "values": {"band_gap_eV": 0.0, "sizes_of_the_largest_moments_within_atomic_spheres_μB": {"Rh": 0.47}}, "structure": {"origin_choice": 2, "cell": {"a": 4.262, "c": 9.66}, "sites": [["La", "2c", 0.25, 0.25, 0.2512], ["Rh", "2a", 0.75, 0.25, 0], ["Pt", "2c", 0.25, 0.25, 0.6155], ["P", "2b", 0.75, 0.25, 0.5], ["P", "2c", 0.25, 0.25, 0.8707]], "relaxed_in": "r²SCAN", "starting_structure": "a calculated one from the Open Quantum Materials Database"}, "ground_state": {"method": "r²SCAN", "program": "dft", "energy_above_hull_meV_per_atom": 71, "band_gap_eV": 0.0, "band_gap_with_spin_orbit_eV": 0.0, "magnetic_order": "antiferromagnetic", "kind_of_order_is_decided_in_this_method": false}, "notes_on_the_results": {"notes": ["The remaining notes are on the crystal's structure and ground state.", "The magnetic order is undecided, since the lowest states are too close to rank with confidence."]}, "run_times": {"this_property": ["HSE06 single point with band energies (20 atoms, 50 k-points, bands at 6 k-points, spin-polarised): 68 s on 16 vCPUs (AMD EPYC).", "HSE06 single point (20 atoms, 50 k-points, spin-polarised): 57 s on 16 vCPUs (AMD EPYC).", "Together these used 33 vCPU-minutes."]}}